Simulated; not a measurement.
{"property": "core-level binding energies and their shifts (XPS)", "surface": "amorphous SiO₂ with 4.1 OH per nm²", "species": "SiMe3(OEt) (ethoxytrimethylsilane), adsorbed whole. No atom of it is within bonding distance of the surface. It accepts 1 hydrogen bond.", "structure_from": "r²SCAN+rVV10 in our DFT code relaxed it, after a search with a learned potential. It's the lowest structure found in which the adsorbate stays whole, and its reactions, which may lead lower, weren't searched for. In that functional it lies at -1.01 eV from the clean slab and the free adsorbate.", "series": ["Core levels after adsorption of trimethylsilyl compounds, Me3SiX, on amorphous SiO₂ with 4.1 OH per nm², changing the group X", "Core levels after adsorption of SiMe3(OEt) on hydroxylated amorphous oxides, changing the oxide", "Core levels after adsorption of SiMe3(OEt) on the metals, nitrides and oxides that meet in selective deposition, changing the surface", "Core levels after adsorption of SiMe3(OEt) on amorphous SiO₂, changing how the surface is ended"], "slab": "The slab was cut from a glass that the learned potential PET-MAD-S 1.6 quenched from the melt, and that r²SCAN+rVV10 relaxed to zero stress. Its lower part is held, and the cut bonds there are capped with H or OH. That potential chose which silanols to condense, and annealed the top, and r²SCAN+rVV10 then chose among several forms. Here its cell has 61 O, 30 Si, 26 H and 5 C in all, on 1.45 nm², which makes 0.69 of the added species per nm². This is one patch of 1.5 nm² of one glass, whose sites differ from each other and from other patches'. It has strained small rings, and hollows about 5 Å deep. The clean face is metastable, as a rearranged form of a slab of 101 atoms lies about 1.6 eV lower in r²SCAN+rVV10.", "definition": "A binding energy is the energy that takes one electron out of that atom's core shell, with the other electrons relaxed and the nuclei held, as in the main line of an X-ray photoelectron spectrum (XPS). It counts from the clean face's vacuum level, with the substrate's own lines held where they are on the clean face, as spectra are aligned in practice. A measured spectrum counts from the sample's Fermi level, and so lies several eV lower, so it's the distances between the lines here, the substrate's included, that compare with one. A shift is this line less the other, so that a positive one is a higher binding energy. Its initial-state part is the change in the depth of the shell's Kohn–Sham level without a hole, and its final-state part is the rest, which is negative where the hole is better screened. Satellites, multiplets and vibrations are left out.", "method": "Plane-wave PAW DFT in VASP 6.6.1, in r²SCAN, HSE06 and PBEsol, all on that one structure, with a cutoff of 450 eV, real-space projectors, Gaussian smearing of 0.05 eV, the Γ point, and the Coulomb kernel cut off across the vacuum. The PAW files are O, Si_GW, H and C. Each energy is the difference of two self-consistent total energies, with and without the hole (ΔSCF). The hole is spherical and has no spin, and the rest of the core is frozen. The runs have no spin. The electron leaves the slab. Our own classical correction turns the thin slab, with a hole in every cell, into a thick solid with one hole. It treats the hole as a charge in a layered dielectric (after Komsa and Pasquarello, Phys. Rev. Lett. 110, 095505, 2013), whose permittivity is the slab's own answer to a field in r²SCAN. With a hole the bands' fillings are held, with few or no empty bands, so VASP's warnings of too few bands and of their order are expected. The energy is minimised until a step gains under 3 meV, or for at most 16 steps (twice, if those still gain over 30), in PBEsol from the ground state's orbitals, and then in each other functional from the last one's. That aims at the state which grows out of the ground state, though where the hole pulls an empty level down, electrons can drift into it. Charges are Bader's, from critic2, and count the hole's own. They're only a rough guide to a shift, since a hole makes its atom's basin swell, and the border between two atoms of one element moves easily. So a species' gain of Bader electrons overstates what the hole draws from the slab, most of all where its atom is bonded to the surface. A bond here is a distance within about 0.4 Å of the sum of two covalent radii.", "scale": "The calculation gives only differences, so each functional is made to match one measured line of each element, which no shift depends on: Si 2p3/2 at 107.1 eV in SiH4 gas (our estimate from the 107.3 eV that Ozaki et al., 2016 give for Si 2p, which we take for the doublet's centre); O 1s at 539.9 eV in H2O gas (as given by Ozaki et al., 2016); C 1s at 290.84 eV in CH4 gas (as given by Wang and Chong, 2025).", "known_errors": "Our lab check was on OH, water and small molecules on oxides, half of them on TiO₂. r²SCAN missed 14 measured shifts between two lines of one element in one sample by 0.30 eV on average, or 11% of their mean size (HSE06 by 0.31 eV and PBEsol by 0.29 eV), and by 1.1 at most, and had the right sign in 14 of the 14 of 0.2 eV or more. It missed 4 distances between lines of unlike elements by 0.34 eV on average, or 0.16% (HSE06 by 0.26 eV and PBEsol by 0.53 eV), and by 0.5 at most. That met our own marks. It had no case like this one, with such a species on this sort of substrate, so these values' errors may be larger. On the molecules by which we chose the PAW files, r²SCAN's shifts differed on average from those of all-electron PySCF, whose whole core relaxes, by 0.18 eV for Si (7%; 6 molecules; 0.11 eV in the final-state part alone), 0.03 eV for O (2%; 8 molecules; 0.05 eV in the final-state part alone) and 0.05 eV for C (1%; 10 molecules; 0.03 eV in the final-state part alone). In tests on a few insulators and semiconductors, a line moved by 0.03 eV on average and 0.16 at most with the holes twice as far apart, at the same coverage (21 holes, in PBEsol); by 0.03 eV on average and 0.10 at most with a thicker slab (9 holes, in PBEsol); by 0.01 eV on average and 0.08 at most with a finer k-mesh (15 holes, in PBEsol); by 0.03 eV on average and 0.13 at most with a cutoff of 600 eV and exact projectors (9 holes, in r²SCAN). Between our thin slabs of one compound, the distance of the substrate's own lines from each other varies by up to about 0.4 eV (0.7 in SrTiO₃). No shift of a surface species from a free molecule was checked against measurements, and such a one also has the error of the face's vacuum level. The lines are for this coverage, and include the field of the species in the other cells. In three PBEsol tests outside metals, a quarter of the coverage moved a line by 0.14 to 0.37 eV, or 14 to 27% of the species' change to the vacuum level. A line also depends on its structure: bonds 0.02 Å shorter moved one molecule's Hf 4f by 0.22 eV.", "substrate": {"about": "Its own lines are of a hole on one atom near the clean slab's middle, which is only 5 Å under its outermost atoms, moved by their initial-state shifts to the mean of that element's atoms there.", "binding_energy_eV": {"Si 2p3/2": {"r²SCAN": 108.86, "HSE06": 108.91, "PBEsol": 108.59}, "O 1s": {"r²SCAN": 538.2, "HSE06": 538.17, "PBEsol": 538.16}}, "standard_deviation_of_those_atoms'_levels_in_r²SCAN_eV": {"Si": 0.18, "O": 0.16}, "electronic_permittivity_in_the_slab's_middle_in_r²SCAN": 2.3, "change_of_the_vacuum_level_from_the_clean_face's_in_r²SCAN_eV": -0.25}, "lines": [{"line": "Si 2p3/2", "atom": "Si1", "which_is": "Si in SiMe3(OEt) (which has no bond to the surface), bonded to O and 3 C", "atoms_like_it_with_itself": 1, "bond_lengths_ang": {"O": [1.69], "C": [1.86, 1.86, 1.86]}, "height_over_the_clean_face's_outermost_heavy_atom_ang": 0.1, "binding_energy_eV": {"r²SCAN": 106.11, "HSE06": 106.13, "PBEsol": 106.04}, "shifts": [{"from": "the substrate's own line", "eV": {"r²SCAN": -2.75, "HSE06": -2.79, "PBEsol": -2.55}, "initial-state_part_in_r²SCAN_eV": -2.46, "final-state_part_in_r²SCAN_eV": -0.29}, {"from": "free SiMe3(OEt)'s Si bonded to O and 3 C", "eV": {"r²SCAN": -0.13, "HSE06": -0.14, "PBEsol": -0.19}, "initial-state_part_in_r²SCAN_eV": 0.56, "final-state_part_in_r²SCAN_eV": -0.69}], "in_r²SCAN": {"bader_charge_without_and_with_the_hole_e": [2.88, 2.16], "species'_gain_of_bader_electrons_with_the_hole": 0.06, "correction_for_the_hole's_images_already_included_eV": 2.38}}, {"line": "O 1s", "atom": "O2", "which_is": "O in SiMe3(OEt) (which has no bond to the surface), bonded to C and Si", "atoms_like_it_with_itself": 1, "bond_lengths_ang": {"C": [1.44], "Si": [1.69]}, "hydrogen_bonds": ["accepted from O, 1.72 Å from the H"], "height_over_the_clean_face's_outermost_heavy_atom_ang": 0.5, "binding_energy_eV": {"r²SCAN": 537.58, "HSE06": 537.53, "PBEsol": 537.63}, "shifts": [{"from": "the substrate's own line", "eV": {"r²SCAN": -0.63, "HSE06": -0.64, "PBEsol": -0.53}, "initial-state_part_in_r²SCAN_eV": -0.46, "final-state_part_in_r²SCAN_eV": -0.17}, {"from": "free SiMe3(OEt)'s O bonded to C and Si", "eV": {"r²SCAN": 0.24, "HSE06": 0.23, "PBEsol": 0.2}, "initial-state_part_in_r²SCAN_eV": 1.05, "final-state_part_in_r²SCAN_eV": -0.81}], "in_r²SCAN": {"bader_charge_without_and_with_the_hole_e": [-1.39, -0.8], "species'_gain_of_bader_electrons_with_the_hole": 0.08, "correction_for_the_hole's_images_already_included_eV": 2.42}}, {"line": "C 1s", "atom": "C3", "which_is": "C in SiMe3(OEt) (which has no bond to the surface), bonded to 3 H and Si", "atoms_like_it_with_itself": 3, "bond_lengths_ang": {"H": [1.09, 1.09, 1.09], "Si": [1.86]}, "height_over_the_clean_face's_outermost_heavy_atom_ang": 1.6, "binding_energy_eV": {"r²SCAN": 289.46, "HSE06": 289.47, "PBEsol": 289.47}, "shifts": [{"from": "free SiMe3(OEt)'s C bonded to 3 H and Si", "eV": {"r²SCAN": -0.3, "HSE06": -0.31, "PBEsol": -0.34}, "initial-state_part_in_r²SCAN_eV": 0.31, "final-state_part_in_r²SCAN_eV": -0.61}], "in_r²SCAN": {"bader_charge_without_and_with_the_hole_e": [-0.77, -1.4], "species'_gain_of_bader_electrons_with_the_hole": 0.05, "range_of_the_like_atoms'_initial-state_shifts_from_this_one_eV": [-0.15, 0.04], "correction_for_the_hole's_images_already_included_eV": 2.5}}, {"line": "C 1s", "atom": "C4", "which_is": "C in SiMe3(OEt) (which has no bond to the surface), bonded to 2 H, O and C", "atoms_like_it_with_itself": 1, "bond_lengths_ang": {"H": [1.09, 1.1], "O": [1.44], "C": [1.51]}, "height_over_the_clean_face's_outermost_heavy_atom_ang": 1.5, "binding_energy_eV": {"r²SCAN": 291.99, "HSE06": 292.02, "PBEsol": 291.91}, "shifts": [{"from": "free SiMe3(OEt)'s C bonded to 2 H, O and C", "eV": {"r²SCAN": -0.05, "HSE06": -0.05, "PBEsol": -0.1}, "initial-state_part_in_r²SCAN_eV": 0.58, "final-state_part_in_r²SCAN_eV": -0.63}], "in_r²SCAN": {"bader_charge_without_and_with_the_hole_e": [0.52, -0.58], "species'_gain_of_bader_electrons_with_the_hole": 0.05, "correction_for_the_hole's_images_already_included_eV": 2.49}}, {"line": "C 1s", "atom": "C5", "which_is": "C in SiMe3(OEt) (which has no bond to the surface), bonded to 3 H and C", "atoms_like_it_with_itself": 1, "bond_lengths_ang": {"H": [1.09, 1.09, 1.09], "C": [1.51]}, "height_over_the_clean_face's_outermost_heavy_atom_ang": 1.2, "binding_energy_eV": {"r²SCAN": 290.31, "HSE06": 290.31, "PBEsol": 290.26}, "shifts": [{"from": "free SiMe3(OEt)'s C bonded to 3 H and C", "eV": {"r²SCAN": -0.21, "HSE06": -0.21, "PBEsol": -0.27}, "initial-state_part_in_r²SCAN_eV": 0.52, "final-state_part_in_r²SCAN_eV": -0.73}], "in_r²SCAN": {"bader_charge_without_and_with_the_hole_e": [0.05, -1.1], "species'_gain_of_bader_electrons_with_the_hole": 0.05, "correction_for_the_hole's_images_already_included_eV": 2.48}}], "agreement_of_the_functionals": {"shifts_whose_sign_they_agree_on": 6, "shifts_whose_sign_they_disagree_on": 0, "other_shifts_within_0.1_eV_of_zero_in_one_or_more": 1, "their_mean_span": "0.09 eV, or 14% of the shifts' mean size"}, "clean_face's_top_atoms'_binding_energies_in_r²SCAN_eV": ["O bonded to H and Si, 0.0 Å deep: 537.80", "O bonded to H and Si, 0.4 Å deep: 538.92", "Si bonded to 4 O, 1.7 Å deep: 108.88", "O bonded to 2 Si, 2.8 Å deep: 538.15"], "structure": {"about": "In Å, with z along the outward normal. The atoms with lines are numbered, and the rest of the species and the slab's nearest atoms follow.", "cell_ang": [[12.048, 0.0, 0.0], [-0.184, 12.041, 0.0], [0.0, 0.0, 23.0]], "atoms": ["Si1 0.00 0.00 0.00", "O2 -1.24 1.08 0.38", "C3 0.89 -0.50 1.56", "C4 -1.11 2.08 1.40", "C5 0.02 3.05 1.14", "H 1.65 -1.24 1.31", "H 1.40 0.34 2.04", "H 0.21 -0.95 2.29", "C 1.21 0.75 -1.21", "H 1.83 1.52 -0.75", "H 0.71 1.19 -2.07", "H 1.88 -0.04 -1.57", "C -0.89 -1.46 -0.73", "H -1.65 -1.16 -1.45", "H -0.19 -2.11 -1.26", "H -1.37 -2.06 0.04", "H 1.00 2.58 1.23", "H -0.05 3.48 0.13", "H -0.02 3.88 1.85", "H -0.97 1.58 2.37", "H -2.06 2.61 1.43", "H -2.90 1.10 -0.11", "H -3.88 -2.43 0.08", "O -1.34 0.63 -3.62", "O -0.74 5.56 -1.39", "O -3.80 1.37 -0.42", "O -2.86 3.84 -0.85", "O 4.09 -1.19 -2.75", "O -1.06 3.24 -2.57", "O -3.85 -3.22 -0.47", "O -1.06 -2.02 -4.07", "O -0.06 -4.35 -3.00", "Si -1.85 4.52 -1.92", "O 4.11 3.34 -0.85", "O 4.23 -1.19 -0.08", "H 4.54 -0.26 -0.19", "Si -1.85 2.18 -3.53", "O -4.35 -2.13 -2.85", "Si -1.73 -0.63 -4.60", "Si 4.35 -2.09 -1.39", "O 1.11 3.08 -4.68", "Si -3.84 2.65 -1.41", "Si -1.01 -3.66 -4.13", "O 3.20 -3.23 -1.31", "H 3.99 4.27 -1.09"]}, "run_times": ["the ground state of a slab in VASP, in PBEsol and then r²SCAN and then HSE06, with its answer to a field (122 atoms): 885 s on 16 vCPUs (AMD EPYC).", "a core hole of a slab in VASP, in PBEsol and then r²SCAN and then HSE06, 5 runs (122 atoms): 428 to 2,575 s each on 16 vCPUs (AMD EPYC, Intel Xeon)."]}